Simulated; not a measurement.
{"formula": "W3MoSe8", "space_group": "P-6m2", "property": "core-level binding energy in X-ray photoemission", "of": {"line": "Mo 3d5/2"}, "method": {"name": "HSE06 without the valence electrons' spin–orbit coupling, with a core electron taken out of one atom in a supercell of 108 atoms, and the valence electrons relaxed (ΔSCF)", "program": "dft", "known_error": "In our tests without moments, this calculation in HSE06 put 15 measured lines of elements past Ti too low by 0.4 to 2.8 eV, so only differences between one element's crystals should be set against measurements."}, "notes": ["The hole leaves the supercell charged. The DFT code adds -0.05 eV for its periodic images, with the electrons' permittivity of 6.4 to 14.8 that it gives in r²SCAN.", "Counted from the valence band's top, an energy tells as much of that top as of the atom's charge, and a spectrum that is counted from the Fermi level would lie higher.", "The energies are the calculation's own, with no measured line to set their scale. In the supercell, the DFT code's search for a lower state of the electrons was off. Satellites, vibrations and surfaces are left out."], "caution": "The crystal's structure or ground state is in some doubt; see the notes after the results.", "values": {"binding_energy_from_the_valence_band_top_eV": 226.98, "counted_from": "the valence band's top"}, "structure": {"cell": {"a": 3.301, "c": 26.271}, "sites": [["W", "1a", 0, 0, 0], ["W", "2h", "1/3", "2/3", 0.2502], ["Mo", "1b", 0, 0, 0.5], ["Se", "2g", 0, 0, 0.1869], ["Se", "2g", 0, 0, 0.3136], ["Se", "2h", "1/3", "2/3", 0.0634], ["Se", "2h", "1/3", "2/3", 0.4369]], "relaxed_in": "r²SCAN+rVV10", "starting_structure": "an ordered model of a disordered alloy, made by putting other elements into a structure from the Materials Project or the Crystallography Open Database and relaxing it with the learned potential PET-OMat"}, "ground_state": {"method": "r²SCAN+rVV10", "program": "dft", "energy_above_hull_meV_per_atom": 1, "magnetic_order": "none"}, "notes_on_the_results": {"notes": ["The same calculation in plain r²SCAN gives 228.63 eV. Part of that difference is the core's own, and alike in all of the element's crystals.", "The remaining notes are on the crystal's structure and ground state.", "At its size, the gap in r²SCAN+rVV10 is typically 20 to 40% too narrow, by our tests, and can be under half the real one."]}, "run_times": {"this_property": ["HSE06 single point (12 atoms, 81 k-points): 36 s on 16 vCPUs (AMD EPYC).", "r²SCAN DFPT permittivity and Born charges with their ground state (12 atoms, 242 k-points, further k-points of its own for the field's response): 67 s on 16 vCPUs (AMD EPYC).", "pydefect, image-charge correction: 2 s on 4 vCPUs (AMD EPYC).", "HSE06 ΔSCF core-level binding energy from a ground state and a spin-polarised core-hole run (108 atoms, 9 k-points): 9.1 h on 32 vCPUs (Intel Xeon).", "r²SCAN+rVV10 single point (12 atoms, 81 k-points): 14 s on 4 vCPUs (AMD EPYC).", "r²SCAN single point (12 atoms, 81 k-points): 8 s on 4 vCPUs (AMD EPYC).", "r²SCAN ΔSCF core-level binding energy from a ground state and a spin-polarised core-hole run (108 atoms, 9 k-points): 22 min on 16 vCPUs (AMD EPYC).", "Together these used 299 vCPU-hours."]}}